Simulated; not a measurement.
{"formula": "CsTa3O6(SeO3)2", "space_group": "P-3m1", "property": "relaxed structure and ground state", "method": {"name": "AM05", "program": "VASP 6.6.1", "in_general": "The crystal is relaxed with density functional theory in VASP, a plane-wave PAW code, using AM05, a GGA functional, with spin. DFT starts from a learned potential's guess (PET-MAD or PET-OMat) where that lies near the starting structure, and from the starting structure too where the guess goes far. A few collinear magnetic orders are tried wherever a moment survives, and the relaxation keeps the starting symmetry unless such an order lowers it. All this is at 0 K, for perfectly ordered crystals, without zero-point energy, spin–orbit coupling, a Hubbard U or long-range dispersion forces. VASP gives the energies, forces and stresses, and our own optimiser moves the atoms and the cell, with the stress corrected for the finite cutoff."}, "structure": {"cell": {"a": 5.549, "c": 10.923}, "sites": [["Cs", "1a", 0, 0, 0], ["Ta", "1b", 0, 0, 0.5], ["Ta", "2d", "1/3", "2/3", 0.3053], ["Se", "2d", "1/3", "2/3", 0.7448], ["O", "6i", 0.1659, 0.8341, 0.3942], ["O", "6i", 0.4934, 0.5066, 0.8172]], "relaxed_in": "AM05", "starting_structure": "a measured one from the Crystallography Open Database", "before_relaxation": {"space_group": "P-3m1", "cell": {"a": 5.515, "c": 10.571}, "sites": [["Cs", "1a", 0, 0, 0], ["Ta", "1b", 0, 0, 0.5], ["Ta", "2d", "1/3", "2/3", 0.3004], ["Se", "2d", "1/3", "2/3", 0.7527], ["O", "6i", 0.166, 0.834, 0.3913], ["O", "6i", 0.4934, 0.5066, 0.8253]]}}, "values": {"volume_Å3_per_atom": 16.18, "density_g_per_cm3": 5.85, "band_gap_eV": 2.62, "least_direct_gap_eV": 2.62, "magnetic_order": "none"}, "measured": ["Measured at an unlisted temperature: a = 5.515 Å and c = 10.571 Å (Cao et al., Inorganic Chemistry, 2015; COD 4343180). The relaxed volume is 4.6% larger. In the measured cell, the relaxed fractional coordinates put every atom within 0.09 Å of its measured place."], "notes_on_the_results": {"notes": ["Relaxed CsTa₃O₆(SeO₃)₂: space group P-3m1, 18 atoms in the primitive cell, 16.18 Å³ per atom, 5.85 g/cm³", "Neighbours: Cs has 12 O at 3.42 Å. Ta1 has 6 O at 1.97 Å [TaO₆ octahedron]. Ta2 has 6 O (3 at 1.88 and 3 at 2.14 Å) [TaO₆ octahedron, uneven bonds, angles 85 to 96°]. Se has 3 O at 1.73 Å [SeO₃ trigonal pyramid]. O1 has 2 Ta at 1.88 and 1.97 Å (175° apart). O2 has 1 Se at 1.73 Å, 1 Ta at 2.14 Å (Se–O–Ta 114°) and 2 Cs at 3.42 Å. The shortest Ta–Ta distance is 3.85 Å.", "Elemental O couldn't be calculated in AM05, so there is no formation energy.", "Magnetism: no moments survive from a start with parallel spins.", "Band gap (AM05): 2.62 eV, direct, at Γ."]}, "run_times": {"this_calculation": ["VASP, AM05 single point, 2 runs (18 atoms): 82 s (81 k-points) and 7.7 min (36 k-points, spin-polarised, light settings) on 32 vCPUs (Intel Xeon).", "The learned potential PET-OMat, finite-difference Hessian to precondition DFT's relaxation (18 atoms): 11 s on 4 vCPUs (Intel Xeon).", "VASP, AM05 relaxation (18 atoms, 36 k-points, 3 steps): 3.1 min on 32 vCPUs (Intel Xeon).", "VASP, AM05 single point with band energies (18 atoms, 36 k-points, bands at 54 k-points): 2.1 min on 32 vCPUs (Intel Xeon).", "Together these used 7.6 vCPU-hours."]}}